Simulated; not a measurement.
{"material": "amorphous SiO₂/largely crystalline HfO₂ with an oxide layer of 50% Ce and 50% Mg", "family": "dipole layers between amorphous silica and largely crystalline hafnia", "design": {"dopant": "Ce", "codopant": "Mg", "share": 50}, "added_cations_1e14_per_cm2": {"Ce": 3.63, "Mg": 3.63}, "method": "Learned potentials made this structure. NEP89 quenched the two films, and PET-MAD relaxed them, and then, with every mass set to 25 u, melted the middle of the stack at 5000 K, held it at 3200 K for 4.5 ps, cooled it to 1400 K in 9 ps and then to 100 K, and relaxed it. r²SCAN at 500 eV (PAW, Γ point, dipole correction) then relaxed it for up to 12 steps, towards 0.12 eV/Å. Atoms tagged 0 stayed where the potentials put them, and those tagged 2 moved as one body. The undoped stacks' and crystalline oxides' values were calculated beforehand in the DFT code, with the same PAW files. A threshold shift is the vacuum step of a blank, which is the same stack with a layer of HfO₂, less this stack's.", "check_against_measurements": "This method missed its check: for six elements, differences between mean shifts were 0.32 V off, where 0.25 was allowed and predicting no change gives 0.44. That supports a large change's direction, and not its size. The other quantities are unchecked. No measured shift was compared for Ce.", "limits": "There is no silicon channel, gate metal or fixed charge, and the layer was put at the interface by hand. The potentials have no explicit long-range electrostatics. PET-MAD's energies favour large dipoles more than r²SCAN's do, so it probably exaggerates differences between layers. The slab's free faces can set its gap. The melt's height is fixed by an assumed volume for each oxide, which the added thickness mostly repeats.", "note": "This is one small glass. Its step scatters from glass to glass by 0.6 to 1.2 V, depending on the layer, so only the mean of many is a prediction. A state's shares are as the DFT code divides it among the atoms, and another division would give other shares.", "zero_of_the_shifts": "The blank only adds HfO₂ to HfO₂, which should shift nothing, yet its vacuum step lies 0.26 ± 0.05 V from that of the stack with no layer, for an unknown cause. So the zero of these shifts is unsure by about that much, and those from the blank were mostly more negative than the measured ones.", "threshold_shift_of_all_cells_V": {"mean": -0.422, "standard_error": 0.064, "cells": 125, "mean_from_the_stack_with_no_layer": -0.147}, "r2SCAN": {"vacuum_step_hafnia_less_silica_eV": -1.02, "slab_gap_eV": 1.614, "highest_filled_state_shares": {"O": 0.93, "Si": 0.0, "Hf": 0.03, "Mg": 0.0, "Ce": 0.04}, "lowest_empty_state_shares": {"O": 0.04, "Si": 0.0, "Hf": 0.0, "Mg": 0.0, "Ce": 0.96}, "threshold_shift_V": -0.771, "largest_force_left_eV_per_angstrom": 0.104, "dopants": {"Ce": {"effective_coordination_number": 4.54, "oxygen_bond_angstrom": 2.225, "share_of_its_oxygens_on_Si": 0.2, "share_of_its_oxygens_on_Hf": 0.75}, "Mg": {"effective_coordination_number": 4.07, "oxygen_bond_angstrom": 2.008, "share_of_its_oxygens_on_Si": 0.5, "share_of_its_oxygens_on_Hf": 0.5}}, "Si_O_Si_bridges": 44, "oxygens_on_one_Si": 9, "O_O_bonds": 0}, "structure_from_the_learned_potentials": {"cell_angstrom": [10.5, 10.5, 29.0], "elements": "O O Si O Si O Si O O O O Si O Si O O Si O O O O O O Si O O O O Si O O O Si Si Si O O Si O O Si O Si O O Si Si O O Si O Si Si O Si Si O O O O O O O O O O O Si O O Si Si Hf O O Hf O Hf Hf O O O O O O Hf O Hf O O O O O Hf Hf O Hf Hf O O Hf Hf O O Hf Hf Hf O O Hf O Hf O O O O O O Hf Hf O O O Hf O Hf O O O O O O O O O O O O Hf O O O Hf Hf Mg O O Ce O Ce Mg O O O O O Mg Mg O O O Ce O Ce", "tags": "11100011000100101010111111001111011110100100110001010000101110011011010122222211221222221121222212211121121121211122221212121121112111112112112111111111111111111111", "positions_angstrom": [[7.771, 2.964, 10.429], [3.421, 5.556, 10.018], [0.702, 6.114, 11.075], [10.055, 2.446, 9.068], [4.059, 4.326, 6.118], [10.076, 6.903, 7.91], [3.363, 6.538, 11.298], [3.228, 10.142, 15.659], [9.13, 8.247, 6.031], [6.52, 6.773, 7.873], [8.006, 0.011, 5.963], [4.649, 9.217, 10.874], [5.602, 4.932, 6.052], [1.937, 6.441, 5.81], [1.166, 7.131, 9.85], [5.473, 0.71, 6.7], [6.087, 5.503, 11.946], [7.048, 4.171, 8.105], [7.153, 6.752, 11.984], [9.766, 10.467, 7.816], [8.817, 0.593, 10.368], [5.503, 8.249, 9.867], [4.013, 0.12, 10.244], [3.292, 1.455, 9.615], [4.041, 2.915, 9.766], [8.456, 5.42, 10.043], [3.003, 5.303, 5.272], [2.064, 6.485, 7.435], [9.872, 9.37, 13.773], [6.758, 4.394, 12.874], [1.696, 3.699, 9.026], [4.563, 6.008, 12.338], [3.913, 1.186, 6.544], [8.432, 6.783, 10.94], [7.331, 4.31, 9.696], [3.435, 8.144, 11.161], [1.973, 6.25, 12.113], [9.46, 9.825, 6.326], [6.004, 4.925, 10.433], [7.665, 1.368, 8.158], [1.809, 9.397, 6.067], [8.119, 7.925, 9.846], [6.841, 5.403, 7.049], [6.835, 9.361, 8.076], [8.669, 9.044, 12.739], [0.658, 3.034, 10.138], [6.793, 7.977, 8.932], [0.389, 10.054, 5.542], [3.007, 0.001, 5.835], [3.924, 2.648, 14.19], [3.948, 2.685, 5.826], [3.212, 4.203, 9.125], [1.074, 7.456, 8.27], [0.328, 6.162, 5.505], [9.141, 1.09, 8.832], [9.542, 6.713, 6.383], [5.125, 2.428, 13.078], [3.537, 4.511, 7.599], [5.477, 9.524, 12.211], [2.502, 2.009, 13.775], [0.457, 4.546, 10.86], [3.166, 1.264, 7.99], [1.465, 8.93, 7.63], [10.225, 2.367, 11.591], [3.037, 4.798, 17.398], [2.218, 7.992, 5.305], [0.61, 10.348, 13.423], [6.673, 2.847, 13.373], [8.254, 5.712, 6.27], [1.85, 1.698, 10.482], [6.946, 0.243, 7.206], [8.658, 1.922, 11.309], [9.799, 8.76, 23.291], [2.795, 2.262, 21.722], [8.044, 4.666, 23.717], [8.047, 0.852, 22.202], [9.793, 2.264, 21.719], [4.546, 0.852, 22.205], [4.598, 3.519, 16.94], [8.012, 0.874, 20.12], [2.795, 7.51, 21.706], [1.047, 9.904, 23.723], [3.281, 10.064, 18.414], [8.05, 9.908, 23.723], [9.797, 4.983, 21.903], [6.298, 8.761, 23.295], [6.296, 10.237, 21.913], [1.048, 6.098, 22.185], [5.922, 10.307, 18.561], [6.339, 10.413, 15.375], [4.544, 9.908, 23.728], [2.961, 7.37, 18.509], [9.802, 7.51, 21.703], [2.797, 3.516, 23.304], [6.296, 3.519, 23.299], [8.045, 2.222, 23.675], [2.7, 1.717, 19.46], [9.795, 3.516, 23.301], [9.798, 10.237, 21.907], [4.78, 8.567, 16.967], [6.124, 7.113, 16.609], [9.932, 6.772, 19.147], [4.548, 2.22, 23.679], [0.018, 7.101, 17.214], [6.31, 5.244, 19.273], [1.047, 0.851, 22.201], [9.448, 3.62, 19.8], [2.561, 7.172, 15.433], [1.047, 7.462, 23.661], [9.682, 0.232, 19.282], [1.047, 4.66, 23.719], [2.57, 8.594, 16.826], [7.516, 3.491, 19.504], [1.059, 6.152, 20.075], [6.297, 4.984, 21.897], [8.05, 7.468, 23.657], [6.292, 2.263, 21.718], [2.799, 4.98, 21.905], [2.813, 5.433, 19.259], [8.047, 6.101, 22.183], [4.925, 3.581, 19.088], [4.548, 4.665, 23.719], [9.976, 4.814, 18.362], [2.796, 8.759, 23.293], [6.324, 7.243, 18.666], [9.563, 8.819, 16.632], [1.042, 2.217, 23.676], [1.769, 3.545, 19.43], [6.144, 2.027, 17.391], [7.806, 7.88, 16.073], [6.299, 7.513, 21.704], [0.874, 9.716, 16.674], [8.718, 0.032, 17.501], [1.039, 0.722, 20.045], [4.489, 1.087, 20.17], [5.567, 7.158, 14.661], [4.55, 7.467, 23.657], [10.491, 1.882, 15.792], [6.236, 1.77, 19.396], [2.797, 10.235, 21.91], [10.294, 8.073, 14.66], [4.578, 5.986, 20.098], [4.547, 6.099, 22.184], [4.841, 0.252, 16.709], [0.722, 6.549, 15.384], [8.979, 10.138, 14.959], [7.169, 2.898, 14.895], [8.325, 1.515, 16.034], [0.633, 4.666, 15.505], [0.944, 3.489, 16.985], [1.27, 1.344, 12.405], [9.637, 8.748, 18.935], [4.524, 1.961, 15.529], [6.006, 5.118, 17.208], [9.865, 6.81, 11.676], [8.243, 5.894, 20.02], [3.867, 6.142, 14.418], [1.503, 0.548, 15.205], [3.098, 2.103, 17.542], [9.846, 2.184, 18.52], [7.759, 1.808, 12.659], [6.784, 8.961, 13.869], [3.968, 4.19, 14.804], [4.701, 8.706, 19.323]]}, "structure_after_r2SCAN": {"cell_angstrom": [10.5, 10.5, 29.0], "elements": "O O Si O Si O Si O O O O Si O Si O O Si O O O O O O Si O O O O Si O O O Si Si Si O O Si O O Si O Si O O Si Si O O Si O Si Si O Si Si O O O O O O O O O O O Si O O Si Si Hf O O Hf O Hf Hf O O O O O O Hf O Hf O O O O O Hf Hf O Hf Hf O O Hf Hf O O Hf Hf Hf O O Hf O Hf O O O O O O Hf Hf O O O Hf O Hf O O O O O O O O O O O O Hf O O O Hf Hf Mg O O Ce O Ce Mg O O O O O Mg Mg O O O Ce O Ce", "tags": "11100011000100101010111111001111011110100100110001010000101110011011010122222211221222221121222212211121121121211122221212121121112111112112112111111111111111111111", "positions_angstrom": [[7.796, 2.954, 10.426], [3.416, 5.529, 9.996], [0.687, 6.073, 11.051], [10.055, 2.446, 9.068], [4.059, 4.326, 6.118], [10.076, 6.903, 7.91], [3.348, 6.484, 11.291], [3.183, 9.847, 15.576], [9.13, 8.247, 6.031], [6.52, 6.773, 7.873], [8.006, 0.011, 5.963], [4.634, 9.166, 10.875], [5.602, 4.932, 6.052], [1.937, 6.441, 5.81], [1.154, 7.116, 9.849], [5.473, 0.71, 6.7], [6.057, 5.401, 11.959], [7.048, 4.171, 8.105], [7.127, 6.649, 12.011], [9.766, 10.467, 7.816], [8.819, 0.575, 10.359], [5.48, 8.228, 9.84], [4.006, 0.078, 10.246], [3.292, 1.42, 9.618], [4.042, 2.88, 9.774], [8.429, 5.428, 10.034], [3.003, 5.303, 5.272], [2.064, 6.485, 7.435], [9.807, 9.15, 13.688], [6.674, 4.285, 12.916], [1.708, 3.662, 9.029], [4.53, 5.909, 12.323], [3.913, 1.186, 6.544], [8.41, 6.769, 10.967], [7.335, 4.293, 9.694], [3.426, 8.088, 11.168], [1.957, 6.182, 12.093], [9.46, 9.825, 6.326], [5.992, 4.846, 10.442], [7.665, 1.368, 8.158], [1.809, 9.397, 6.067], [8.092, 7.92, 9.882], [6.841, 5.403, 7.049], [6.835, 9.361, 8.076], [8.604, 8.856, 12.642], [0.668, 3.0, 10.139], [6.793, 7.977, 8.932], [0.389, 10.054, 5.542], [3.007, 0.001, 5.835], [3.876, 2.406, 14.148], [3.948, 2.685, 5.826], [3.219, 4.168, 9.121], [1.074, 7.456, 8.27], [0.328, 6.162, 5.505], [9.141, 1.09, 8.832], [9.542, 6.713, 6.383], [5.097, 2.245, 13.049], [3.537, 4.511, 7.599], [5.464, 9.423, 12.22], [2.464, 1.768, 13.717], [0.433, 4.507, 10.84], [3.166, 1.264, 7.99], [1.465, 8.93, 7.63], [10.229, 2.317, 11.596], [2.935, 4.527, 17.363], [2.218, 7.992, 5.305], [0.537, 10.14, 13.347], [6.623, 2.723, 13.375], [8.254, 5.712, 6.27], [1.841, 1.649, 10.466], [6.946, 0.243, 7.206], [8.661, 1.9, 11.306], [9.702, 8.458, 23.217], [2.698, 1.961, 21.648], [7.947, 4.365, 23.644], [7.951, 0.551, 22.128], [9.697, 1.963, 21.645], [4.449, 0.551, 22.132], [4.502, 3.235, 16.907], [7.929, 0.565, 20.05], [2.699, 7.208, 21.632], [0.95, 9.603, 23.649], [3.244, 9.778, 18.289], [7.953, 9.607, 23.65], [9.701, 4.681, 21.829], [6.201, 8.46, 23.221], [6.199, 9.935, 21.839], [0.952, 5.796, 22.112], [5.882, 10.0, 18.499], [6.302, 10.157, 15.339], [4.447, 9.606, 23.654], [2.879, 7.1, 18.464], [9.705, 7.209, 21.629], [2.701, 3.214, 23.23], [6.2, 3.217, 23.225], [7.948, 1.921, 23.601], [2.604, 1.468, 19.403], [9.699, 3.215, 23.227], [9.702, 9.935, 21.833], [4.725, 8.25, 16.894], [6.083, 6.807, 16.566], [9.826, 6.491, 19.057], [4.452, 1.919, 23.605], [-0.045, 6.827, 17.126], [6.221, 4.922, 19.226], [0.95, 0.55, 22.127], [9.373, 3.35, 19.726], [2.483, 6.893, 15.377], [0.95, 7.16, 23.587], [9.604, -0.045, 19.215], [0.951, 4.359, 23.645], [2.505, 8.313, 16.766], [7.44, 3.174, 19.416], [0.94, 5.887, 19.995], [6.2, 4.682, 21.824], [7.953, 7.166, 23.583], [6.196, 1.962, 21.645], [2.702, 4.679, 21.831], [2.708, 5.169, 19.214], [7.951, 5.8, 22.11], [4.828, 3.266, 19.041], [4.452, 4.363, 23.646], [9.884, 4.536, 18.26], [2.7, 8.457, 23.22], [6.266, 6.918, 18.615], [9.508, 8.561, 16.563], [0.946, 1.916, 23.602], [1.642, 3.286, 19.396], [6.031, 1.73, 17.346], [7.743, 7.616, 16.033], [6.202, 7.212, 21.631], [0.819, 9.455, 16.606], [8.651, -0.236, 17.427], [0.967, 0.43, 19.965], [4.388, 0.775, 20.092], [5.522, 6.891, 14.62], [4.454, 7.166, 23.583], [10.421, 1.618, 15.724], [6.151, 1.451, 19.349], [2.7, 9.934, 21.836], [10.218, 7.841, 14.565], [4.485, 5.684, 20.029], [4.451, 5.798, 22.11], [4.771, -0.038, 16.653], [0.636, 6.289, 15.278], [8.898, 9.887, 14.881], [7.071, 2.712, 14.912], [8.253, 1.258, 15.974], [0.52, 4.397, 15.364], [0.856, 3.263, 16.887], [1.206, 1.175, 12.358], [9.556, 8.472, 18.84], [4.439, 1.685, 15.484], [5.913, 4.809, 17.158], [9.856, 6.749, 11.675], [8.164, 5.569, 19.946], [3.806, 5.89, 14.382], [1.463, 0.286, 15.138], [2.944, 1.855, 17.475], [9.77, 1.905, 18.453], [7.754, 1.756, 12.645], [6.742, 8.696, 13.841], [3.89, 3.938, 14.779], [4.64, 8.405, 19.267]]}, "run_times": ["melt and quench of 2 cells with the learned potential PET-MAD, 64 runs (164 atoms): 2,116 to 5,305 s each on 4 vCPUs (AMD EPYC, Intel Xeon).", "r²SCAN relaxation, 128 runs (164 atoms): 418 to 20,547 s each on 16 vCPUs (AMD EPYC, Intel Xeon).", "HSE06 single point, 4 runs (164 atoms): 503 to 865 s each on 16 vCPUs (AMD EPYC, Intel Xeon)."]}